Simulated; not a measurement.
{"formula": "Y(SO4)(OH)", "space_group": "P2_1/c", "property": "surface energy and band edges", "of": {"face": "(0 1 1)", "termination": "O (out of SO), with O (out of YO) at 0.22 Å, half a plane of H at 0.37 Å, Y (out of YO) at 0.46 Å, 2 O at 0.61 Å, S (out of SO) at 0.74 Å and 2 O at 0.94 Å beneath it as cut"}, "method": {"name": "r²SCAN on a slab, with HSE06 for the band edges that are marked so", "program": "dft", "known_error": "In our tests on ten faces, ionisation energies were on average 0.4 eV off in HSE06 and 0.8 in r²SCAN, and up to 1.1 and 1.7 too low (MgO), and seven faces' affinities 0.3 and 0.4 eV off on average, and up to 0.9 and 1.2; the surface energy is untested."}, "notes": ["The band edges are the crystal's own, and leave out the face's states in the gap.", "The cut isn't flat, but goes round some atoms.", "The cut breaks 12.9 Y–O (2.29 to 2.71 Å) bonds per nm², besides 3.7 H···O (2.14 to 2.30 Å) hydrogen bonds, for the two new faces together.", "The slab is bare and stoichiometric. A learned potential (PET-OMat) chose its cut and starting positions, from which r²SCAN relaxed it, with its middle held. A reconstruction may have been missed.", "The remaining notes are on the crystal's structure and ground state.", "The gap in r²SCAN is typically 20 to 30% too narrow, by our tests."], "caution": "Some of these results are doubtful; see the notes after them.", "values": {"surface_energy_J_per_m2": 0.52, "ionisation_energy_eV": 7.63, "electron_affinity_eV": 1.35, "ionisation_energy_hse06_eV": 8.5, "electron_affinity_hse06_eV": 0.94, "gap_at_face_eV": 5.58, "filled_surface_states_above_valence_top_eV": 0.48, "empty_surface_states_below_conduction_bottom_eV": 0.21, "tensile_surface_stress_averaged_over_directions_N_per_m": 0.8, "outer_atoms_move_out_from_slab_middle_A": {"O": 0.36}}, "structure": {"cell": {"a": 7.966, "b": 10.943, "c": 10.993, "beta": 132.37}, "sites": [["Y", "4e", 0.2118, 0.0622, 0.3726], ["Y", "4e", 0.2787, 0.575, 0.5904], ["H", "4e", 0.0446, 0.1189, 0.8803], ["H", "4e", 0.4493, 0.5873, 0.1427], ["S", "4e", 0.1339, 0.1704, 0.6349], ["S", "4e", 0.4104, 0.6914, 0.3666], ["O", "4e", 0.0298, 0.5446, 0.6301], ["O", "4e", 0.0484, 0.5948, 0.902], ["O", "4e", 0.0977, 0.2004, 0.1576], ["O", "4e", 0.1243, 0.171, 0.4966], ["O", "4e", 0.2318, 0.6278, 0.3513], ["O", "4e", 0.3186, 0.7389, 0.2059], ["O", "4e", 0.3546, 0.1248, 0.7833], ["O", "4e", 0.4057, 0.1052, 0.072], ["O", "4e", 0.4857, 0.0124, 0.3572], ["O", "4e", 0.4956, 0.7059, 0.9815]], "relaxed_in": "r²SCAN", "starting_structure": "a measured one from the Crystallography Open Database", "slab": {"atoms": 192, "thickness_A": 19.6, "surface_cell": {"a": 7.97, "b": 13.64, "gamma": 87.7}}}, "ground_state": {"method": "r²SCAN", "program": "dft", "energy_above_hull_meV_per_atom": 0, "magnetic_order": "none"}, "notes_on_the_results": {"notes": ["Relaxing moves H atoms by up to 1.2 Å, so the values are of a face that has rearranged, and may no longer end as it was cut.", "The gap is wider than any in our tests, so the band edges may be off by more than in those."]}, "run_times": {"this_property": ["The learned potential PET-OMat, first guess at the structure, which DFT may not use (64 atoms): 19 s on 4 vCPUs (AMD EPYC).", "The learned potential PET-OMat, screening and relaxations of candidate slabs, 4 runs: from 5.7 min (at most 128 atoms, 1 face) to 24 min (at most 128 atoms, 8 faces) on 16 vCPUs, summing to 51 min.", "r²SCAN relaxation in a fixed cell, 5 runs (cell with vacuum): from 49 s (128 atoms, 6 k-points, 7 steps) to 4.6 min (192 atoms, 6 k-points, 8 steps) on 16 vCPUs, summing to 13 min.", "r²SCAN single point, 11 runs: from 24 s (64 atoms, 24 k-points) to 4.4 min (192 atoms, 6 k-points, cell with vacuum) on 16 vCPUs (Intel Xeon), summing to 19 min.", "r²SCAN single point with band energies, 4 runs: from 7 s (64 atoms, 12 k-points, bands at 1 k-point) to 6.3 min (192 atoms, 6 k-points, bands at 17 k-points, cell with vacuum) on 16 vCPUs (Intel Xeon), summing to 13 min.", "HSE06 single point (64 atoms, 8 k-points): 47 s on 32 vCPUs (Intel Xeon).", "HSE06 single point, 2 runs (128 atoms, cell with vacuum): 2.1 min (2 k-points) and 9.7 min (4 k-points) on 16 vCPUs (Intel Xeon).", "Together these used 29 vCPU-hours.", "These runs were for 3 cuts of its faces together."]}}